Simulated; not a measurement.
{"series": "Exchange of hydroxide, oxide or water for Cl⁻, and a proton, to give Ti(IV) with n × chloride, at a net charge of +2", "what_changes": "the number of ligands, n", "about": "These values are gathered from the members' own records, and the series may have further members that aren't given here. A pair of members is compared in the methods that have both. The methods disagree on it if two put it in opposite orders, each by more than any stated margin, and it's otherwise too close to tell if one is within that margin. Signs are counted likewise. A percentage is null where the mean size is within the margin. Agreement between methods doesn't show that they're right.", "quantities": [{"quantity": "log₁₀ K of exchange, with 12 outer waters", "methods_and_checks": ["Single points in def2-TZVPD and SMD water, with any CCSD(T) in a local approximation (DLPNO) and near its basis limit, on B3LYP-D4's structures and vibrations of the lowest forms that a learned potential proposed, at 25 °C. Any CCSD(T) has ωB97M-V's outer waters. All methods share their arrangements, which scatter by about 6 kJ/mol a solute, so small differences between members may be chance. We found too few measured constants of this sort to check it. As a rough guide, this is the check of our binding constants. Against 553 binding constants that were measured, or follow from measured constants, ωB97M-V's values with 12 outer waters were 2.5 powers of ten off on average (50% of their mean size), with a mean error of +1.8.", "The local approximation can err more for a metal's oxo ions than for other species. On seven such reactions it was within 0.04 eV of canonical CCSD(T) for four, and off by 1.0, 2.2 and 2.3 powers of ten for the rest, the last being for HMnO₄'s pKa with no outer waters, which it puts at −2.0 against the canonical −4.3 (about 50% off)."], "members": [{"member": "n = 1", "note": "[TiO(H₂O)₅]²⁺ + Cl⁻ + H⁺ ⇌ [TiCl(OH)(H₂O)₄]²⁺ + H₂O.", "ωB97M-V": -2.3, "PBE0-D3(BJ)": -2.9, "r²SCAN-D4": -1.2}, {"member": "n = 2", "note": "[TiCl(OH)(H₂O)₄]²⁺ + Cl⁻ + H⁺ ⇌ [TiCl₂(H₂O)₄]²⁺ + H₂O.", "ωB97M-V": -13.2, "PBE0-D3(BJ)": -11.5, "r²SCAN-D4": -12.4, "CCSD(T)": -9.5}]}, {"quantity": "log₁₀ K of exchange, with no outer waters", "methods_and_checks": ["Single points in def2-TZVPD and SMD water, with any CCSD(T) in a local approximation (DLPNO) and near its basis limit, on B3LYP-D4's structures and vibrations of the lowest forms that a learned potential proposed, at 25 °C. Each species' form was chosen by ωB97M-V, allowing for outer waters, and so needn't be its lowest without them, or in another method. We found too few measured constants of this sort to check it. As a rough guide, this is the check of our binding constants. Against 553 binding constants that were measured, or follow from measured constants, ωB97M-V's values with no outer waters were 9.3 powers of ten off on average (185% of their mean size), with a mean error of +9.3.", "The local approximation can err more for a metal's oxo ions than for other species. On seven such reactions it was within 0.04 eV of canonical CCSD(T) for four, and off by 1.0, 2.2 and 2.3 powers of ten for the rest, the last being for HMnO₄'s pKa with no outer waters, which it puts at −2.0 against the canonical −4.3 (about 50% off)."], "members": [{"member": "n = 1", "note": "[TiO(H₂O)₅]²⁺ + Cl⁻ + H⁺ ⇌ [TiCl(OH)(H₂O)₄]²⁺ + H₂O.", "ωB97M-V": -3.7, "PBE0-D3(BJ)": 0.8, "r²SCAN-D4": 1.0, "LC-ωPBE-D3(BJ)": -1.3}, {"member": "n = 2", "note": "[TiCl(OH)(H₂O)₄]²⁺ + Cl⁻ + H⁺ ⇌ [TiCl₂(H₂O)₄]²⁺ + H₂O.", "PBE0-D3(BJ)": -2.7, "r²SCAN-D4": -3.5, "LC-ωPBE-D3(BJ)": -4.8, "CCSD(T)": -2.0}]}, {"quantity": "the product's shortest bond from the centre to that ligand, in Å", "methods_and_checks": ["B3LYP-D4 in C-PCM water, with no outer waters. Each species' form was chosen by ωB97M-V, allowing for outer waters, and so needn't be its lowest without them, or in another method."], "members": [{"member": "n = 1", "note": "In [TiCl(OH)(H₂O)₄]²⁺.", "B3LYP-D4": 2.256}, {"member": "n = 2", "note": "In [TiCl₂(H₂O)₄]²⁺.", "B3LYP-D4": 2.21}]}]}